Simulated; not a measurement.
{"formula": "Zn2GeSiN4", "space_group": "P2_1", "property": "Seebeck coefficient against doping and temperature", "of": {"carriers": "holes"}, "method": {"name": "Boltzmann equation at a constant relaxation time, on r²SCAN's bands with spin–orbit coupling", "program": "The DFT code and BoltzTraP2 26.3.1", "known_error": "In our only tests with gaps over 1 eV in r²SCAN, on three oxides and TiCoSb, whose gaps reach 2.2 eV, it fell short of all 14 measured coefficients, typically by a third."}, "notes": ["BoltzTraP2 interpolated the bands from 321 k-points that symmetry leaves distinct, and misses further points near the edges by about 2 meV.", "Each mass is that of one parabolic band with as many holes and the same conductivity or Seebeck coefficient.", "The values without an axis are for grains of all orientations side by side. In so low a symmetry the axes are the conductivity's principal ones, which are found anew at each doping and temperature.", "While one sign of carrier conducts, the coefficient depends on how the relaxation time changes with energy, and not on its length. The second set of values has scattering in proportion to the density of states, which in doped crystals missed measurements by more, nearly always falling short, and sometimes had the wrong sign.", "Doping only moves the Fermi level in the static crystal's bands, which is crude at 10²¹ per cm³. Phonon drag and polarons are left out, and whether the crystal can be so doped or so heated isn't calculated.", "The remaining notes are on the crystal's structure and ground state.", "The gap in r²SCAN is typically 20 to 30% too narrow, by our tests."], "caution": "Some of these results are doubtful; see the notes after them.", "values": {"net_doping_per_cm3": [1e+18, 1e+19, 1e+20, 1e+21], "seebeck_coefficient_microvolt_per_K": {"300 K": [696, 499, 310, 154], "600 K": [808, 610, 413, 222], "900 K": [852, 654, 455, 259]}, "seebeck_coefficient_with_scattering_by_density_of_states_microvolt_per_K": {"300 K": [560, 363, 179, 61], "600 K": [708, 510, 314, 143], "900 K": [783, 585, 388, 201]}, "seebeck_coefficient_by_axis_microvolt_per_K": {"best conducting": {"300 K": [666, 469, 280, 130], "600 K": [782, 583, 386, 198], "900 K": [830, 632, 434, 266]}, "second": {"300 K": [747, 549, 357, 184], "600 K": [833, 635, 437, 240], "900 K": [862, 663, 465, 238]}, "third": {"300 K": [718, 520, 327, 161], "600 K": [825, 626, 429, 238], "900 K": [876, 677, 479, 284]}}, "conductivity_over_relaxation_time_1e18_per_ohm_m_s": {"300 K": [0.015, 0.15, 1.5, 12], "600 K": [0.01, 0.1, 1.0, 9.6], "900 K": [0.0081, 0.081, 0.8, 7.7]}, "conductivity_over_relaxation_time_by_axis_1e18_per_ohm_m_s": {"best conducting": {"300 K": [0.026, 0.26, 2.4, 18], "600 K": [0.014, 0.14, 1.4, 12], "900 K": [0.0097, 0.097, 0.96, 9.2]}, "second": {"300 K": [0.012, 0.12, 1.2, 13], "600 K": [0.011, 0.11, 1.1, 11], "900 K": [0.0095, 0.095, 0.95, 8.9]}, "third": {"300 K": [0.0076, 0.076, 0.75, 6.9], "600 K": [0.006, 0.06, 0.6, 5.7], "900 K": [0.0051, 0.051, 0.51, 4.9]}}, "fermi_level_below_the_valence_band_top_eV": {"300 K": [-0.13, -0.07, -0.01, 0.07], "600 K": [-0.35, -0.23, -0.11, 0.02], "900 K": [-0.59, -0.41, -0.23, -0.04]}, "conductivity_mass_in_electron_masses": {"300 K": [1.9, 1.9, 1.9, 2.3], "600 K": [2.7, 2.7, 2.7, 2.9], "900 K": [3.5, 3.5, 3.5, 3.7]}, "seebeck_mass_in_electron_masses": {"300 K": [4.8, 4.8, 5.1, 6.4], "600 K": [5.7, 5.7, 5.8, 5.8], "900 K": [5.3, 5.3, 5.3, 5.3]}, "highest_power_factor_over_relaxation_time_1e10_W_per_m_K2_s": {"300 K": 30, "600 K": 47, "900 K": 51}, "doping_at_that_power_factor_per_cm3": {"300 K": 1e+21, "600 K": 1e+21, "900 K": 1e+21}, "seebeck_coefficient_at_that_power_factor_microvolt_per_K": {"300 K": 154, "600 K": 222, "900 K": 259}, "gap_of_these_bands_eV": 3.17}, "structure": {"cell": {"a": 5.343, "b": 5.098, "c": 6.342, "beta": 90.25}, "sites": [["Zn", "2a", 0.0787, 0, 0.3721], ["Zn", "2a", 0.4106, 0.5009, 0.8788], ["Ge", "2a", 0.4245, 0.503, 0.3704], ["Si", "2a", 0.0742, -0.0011, 0.8786], ["N", "2a", 0.0573, 0.3423, 0.9035], ["N", "2a", 0.091, 0.4007, 0.3482], ["N", "2a", 0.3864, 0.8991, 0.8603], ["N", "2a", 0.4361, 0.8653, 0.3879]], "relaxed_in": "r²SCAN", "starting_structure": "a calculated one from the Materials Project"}, "ground_state": {"method": "r²SCAN", "program": "dft", "energy_above_hull_meV_per_atom": 6, "magnetic_order": "none"}, "notes_on_the_results": {"notes": ["The bands have a gap of 3.17 eV, against a gap of 3.18 eV without spin–orbit coupling.", "Within 0.3 eV of their top, the valence bands have maxima at Γ (one valley), at a point near k = (0.29, 0, 0.45) (2 valleys, 0.02 eV lower), at the zone-boundary point k = (0.5, 0, 0) (one valley, 0.05 eV lower), at Γ (one valley, 0.07 eV lower) and further off at other points. Here k is in the reciprocal axes of the conventional cell. Valleys with a barrier of under 15 meV between them count as one.", "The highest power factor is sought among the dopings of 10¹⁷ to 10²¹ per cm³ that give the coefficient the carriers' own sign, and leave the Fermi level within 0.5 eV of the gap. At 300, 600 and 900 K it is still rising at one of those limits."]}, "run_times": {"this_property": ["r²SCAN+SOC single point with band energies, 3 runs (16 atoms, 54 k-points): from 26 s (bands at 65 k-points) to 53 s (bands at 221 k-points) on 16 vCPUs (AMD EPYC), summing to 1.8 min.", "BoltzTraP2, band interpolation and Boltzmann transport (16 atoms, 18 bands, 321 irreducible k-points): 13 s on 4 vCPUs (AMD EPYC).", "BoltzTraP2, band interpolation and search for valleys (16 atoms, 18 bands, 321 irreducible k-points): 4 s on 4 vCPUs (AMD EPYC).", "Together these used 29 vCPU-minutes."]}}